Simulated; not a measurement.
{"formula": "ZnTiSiO5", "space_group": "Cc", "property": "band gap", "method": {"name": "HSE06, without phonons or spin–orbit coupling, but for the values that name the coupling", "program": "dft"}, "notes": ["Coordinates of k are in the reciprocal axes of the conventional cell."], "values": {"band_gap_eV": 4.8, "gap_type": "indirect", "valence_top_at": "zone-boundary point k = (0.5, 0.5, −0.5)", "conduction_bottom_at": "Γ", "least_direct_gap_eV": 4.83, "least_direct_gap_at": "Γ", "band_gap_with_spin_orbit_eV": 4.8}, "structure": {"cell": {"a": 7.099, "b": 8.088, "c": 7.268, "beta": 115.95}, "sites": [["Zn", "4a", 0, 0.2072, 0], ["Ti", "4a", 0.1207, 0.4926, 0.3513], ["Si", "4a", 0.1398, 0.154, 0.6275], ["O", "4a", 0.0749, 0.2723, 0.773], ["O", "4a", 0.1373, 0.4114, 0.1265], ["O", "4a", 0.2091, 0.2741, 0.4873], ["O", "4a", 0.3397, 0.0425, 0.7721], ["O", "4a", 0.4517, 0.4715, 0.9916]], "relaxed_in": "r²SCAN", "starting_structure": "a calculated one from the Alexandria database"}, "ground_state": {"method": "r²SCAN", "program": "dft", "energy_above_hull_meV_per_atom": 52, "band_gap_eV": 3.46, "magnetic_order": "none"}, "notes_on_the_results": {"notes": ["Spin–orbit coupling doesn't change the gap in r²SCAN on this structure, and so is taken not to change HSE06's."], "on_the_method": {"known_error": "In our tests on 35 oxides of early transition metals to which it gave over 4 eV, HSE06's gap was always wider than the measured one, mostly an edge of absorption, by 1.0 eV on average."}}, "run_times": {"this_property": ["HSE06 single point with band energies (16 atoms, 30 k-points, bands at 5 k-points): 29 s on 16 vCPUs (AMD EPYC).", "r²SCAN+SOC single point with band energies (16 atoms, 63 k-points, with a search for the band edges over many further k-points): 46 s on 16 vCPUs (AMD EPYC).", "Together these used 20 vCPU-minutes.", "Of these, the runs added for a study of the band edges with spin–orbit coupling (methods run: r²SCAN+SOC) used 12 vCPU-minutes.", "A calculation may also rest on runs that weren't added for it."]}}